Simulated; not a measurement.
{"formula": "Na2Se", "space_group": "Fm-3m", "property": "relaxed structure and ground state", "method": {"name": "optB86b-vdW", "program": "VASP 6.6.1", "in_general": "The crystal is relaxed with density functional theory in VASP, a plane-wave PAW code, using optB86b-vdW, a nonlocal van der Waals functional, with spin. DFT starts from a learned potential's guess (PET-MAD or PET-OMat) where that lies near the starting structure, and from the starting structure too where the guess goes far. A few collinear magnetic orders are tried wherever a moment survives, and the relaxation keeps the starting symmetry unless such an order lowers it. All this is at 0 K, for perfectly ordered crystals, without zero-point energy, spin–orbit coupling or a Hubbard U. VASP gives the energies, forces and stresses, and our own optimiser moves the atoms and the cell, with the stress corrected for the finite cutoff."}, "values": {"volume_Å3_per_atom": 26.2, "density_g_per_cm3": 2.64, "formation_energy_eV_per_atom": -1.097, "band_gap_eV": 2.05, "least_direct_gap_eV": 2.05, "magnetic_order": "none"}, "structure": {"cell": {"a": 6.8}, "sites": [["Na", "8c", 0.25, 0.25, 0.25], ["Se", "4a", 0, 0, 0]], "relaxed_in": "optB86b-vdW", "starting_structure": "a measured one from the Crystallography Open Database", "before_relaxation": {"space_group": "Fm-3m", "cell": {"a": 6.809}, "sites": [["Na", "8c", 0.25, 0.25, 0.25], ["Se", "4a", 0, 0, 0]]}}, "measured": ["Measured at an unlisted temperature: a = 6.809 Å (Zintl et al., Zeitschrift für Elektrochemie und angewandte physikalische Chemie 40, 588, 1934; COD 1011378). Cells that old were often given in kX units, and so may be 0.2% too short. The relaxed volume is 0.4% smaller."], "notes_on_the_results": {"notes": ["Relaxed Na₂Se: space group Fm-3m, 3 atoms in the primitive cell, 26.20 Å³ per atom, 2.64 g/cm³", "Neighbours: Na has 4 Se at 2.94 Å [NaSe₄ tetrahedron]. Se has 8 Na at 2.94 Å [SeNa₈ cube]. The shortest Na–Na distance is 3.40 Å.", "Formation energy: −1.097 eV per atom, from bcc Na (space group Im-3m) and trigonal Se (space group P3_121).", "Magnetism: no moments survive from a start with parallel spins.", "Band gap (optB86b-vdW): 2.05 eV, direct, at Γ."]}, "run_times": {"this_calculation": ["VASP, optB86b-vdW single point, 2 runs (3 atoms): 12 s (6×6×6 k-mesh) and 69 s (4×4×4 k-mesh, spin-polarised, light settings) on 16 vCPUs.", "The learned potential PET-OMat, finite-difference Hessian to precondition DFT's relaxation (3 atoms): 7 s on 4 vCPUs (AMD EPYC).", "VASP, optB86b-vdW relaxation (3 atoms, 4×4×4 k-mesh, 3 steps): 40 s on 16 vCPUs (AMD EPYC).", "VASP, optB86b-vdW single point with band energies (3 atoms, 5×5×5 k-mesh, bands at 56 k-points): 20 s on 16 vCPUs (Intel Xeon).", "Together these used 38 vCPU-minutes."]}}